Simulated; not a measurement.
{"formula": "NiNb2O6", "space_group": "P4_2/mnm", "property": "magnetic ordering temperature, exchange couplings and magnons", "method": {"name": "r²SCAN+U (U = 2.4 eV on Ni) fit to collinear orders' energies, with a classical Monte Carlo", "program": "The DFT code and UppASD 6.0.2", "known_error": "On oxides and fluorides with a U it was mostly too low, and came within a quarter of the measured ordering temperature for 7 of 9 in our first test but only 1 of 11 in a second, where it gave 0.1 to 2 times the measured one, and it was far too high for a ferromagnetic iodide."}, "notes": ["These values belong to the calculated collinear order, which may well not be the real one, and another order would have others.", "The couplings are from the energies of collinear orders, with the relaxed crystal held. 13 runs were made, in cells of up to 36 atoms. The k-meshes have 24 to 75 points.", "The model leaves out anisotropy, which can hold a collinear order against a small gain.", "The Curie–Weiss temperature is much rougher than an ordering temperature, and can have the wrong sign where couplings compete.", "A coupling's neighbours are the number of such pairs that an atom of its first site has, on average.", "With the same couplings, quantum spins S would have mean-field and Curie–Weiss temperatures (S + 1)/S times as large as these classical ones.", "With a U the couplings and magnons may still be too strong. Classical spins order too low, which can hide that in the temperature.", "The remaining notes are on the crystal's structure and ground state.", "In our tests on oxides of divalent Mn or Ni, the gap in r²SCAN with a U was mostly too narrow, by up to 1.8 eV.", "r²SCAN+U can choose the wrong magnetic order, or give one to a crystal that really has none."], "caution": "Some of these results are doubtful; see the notes after them.", "values": {"neel_temperature_K": 1.8, "mean_field_temperature_K": 17, "curie_weiss_temperature_K": -16, "model_keeps_the_order": false, "magnon_bandwidth_meV": null, "mean_spins_with_what_they_induce_μB": {"Ni": 2.0}, "chief_couplings": [{"pair": "Ni–Ni", "distance_Å": 4.73, "neighbours": 4, "spins": "half opposed", "J_meV": 0.06}, {"pair": "Ni–Ni", "distance_Å": 5.65, "neighbours": 8, "spins": "half opposed", "J_meV": 0.02}, {"pair": "Ni–Ni", "distance_Å": 6.69, "neighbours": 2, "spins": "opposed", "J_meV": -2.23}, {"pair": "Ni–Ni", "distance_Å": 9.1, "neighbours": 2, "spins": "parallel", "J_meV": -0.01}]}, "measured": ["Measured on NiNb2O6 (columbite, Pbcn): Néel temperature 5.7 K.", "Measured on NiNb2O6 (Pbcn): Néel temperature 5.7 K (give or take 0.3, by muon spin relaxation, on a powder)."], "structure": {"cell": {"a": 4.733, "c": 9.098}, "sites": [["Ni", "2a", 0, 0, 0], ["Nb", "4e", 0, 0, 0.3315], ["O", "4f", 0.3097, 0.3097, 0], ["O", "8j", 0.2976, 0.2976, 0.3262]], "relaxed_in": "r²SCAN+U (U = 2.4 eV on Ni)", "starting_structure": "a calculated one from the Materials Project"}, "ground_state": {"method": "r²SCAN+U", "program": "dft", "energy_above_hull_meV_per_atom": 30, "magnetic_order": "antiferromagnetic"}, "notes_on_the_results": {"notes": ["They are fitted to E = −Σ J e·e over pairs of unit vectors, so a positive J favours parallel spins. There are 4 couplings, out to 9.1 Å, which take in those of longer bonds. The fit has no separate term for 2 bonds within that reach. The fit misses the energies by 0.00 meV per spin, where those energies span 4.6 meV per spin.", "All of one atom's couplings add up to: Ni +4.44 meV. In such a sum each counts as positive where it favours this order. In the model, parallel spins lie 4.2 meV per spin above this order, with the structure held.", "Cooled in UppASD, the model ends in a spiral or canted state, 0.02 meV per spin below this order. That gain is 0.7% of the cooled state's energy. In that state the Ni–Ni pairs at 4.73 Å that are opposed in this order have a mean cosine of −0.06, and the Ni–Ni pairs at 4.73 Å that are parallel in this order have a mean cosine of +0.06.", "In a classical Monte Carlo (UppASD) the cooled state orders at 1.8 K, against 17 K in mean field. That state isn't the collinear order that was calculated, but is nearly level with it and has no net moment either, so its temperatures are taken for the crystal's. In one direction its order has next to no stiffness, since its layers or chains are hardly coupled or since couplings cancel, and a lone layer or chain of such spins never quite orders. So the Monte Carlo's figure is only an estimate: the temperature at which the order spreads across the finite sample that was simulated, or across one of its layers. Whether and where the real crystal orders would depend on its anisotropy and on quantum fluctuations, which are left out.", "The remaining notes are on the crystal's structure and ground state.", "The crystal lies 30 meV per atom above another structure of this formula, a measured one (COD 2002316) in space group Pbcn."]}, "run_times": {"this_property": ["r²SCAN+U single point, 10 runs (spin-polarised): from 18 s (18 atoms, 75 k-points) to 88 s (36 atoms, 32 k-points) on 4 vCPUs, summing to 8.2 min.", "r²SCAN+U single point, 3 runs (36 atoms, spin-polarised): from 14 s (24 k-points) to 14 s (32 k-points) on 16 vCPUs (AMD EPYC), summing to 42 s.", "UppASD, classical Heisenberg Monte Carlo temperature scan with the model's ground state (4 spins and 32 couplings per cell, supercells of some thousands of spins): 1.8 min on 16 vCPUs (AMD EPYC).", "Together these used 73 vCPU-minutes."]}}